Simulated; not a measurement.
{"formula": "ScFeRh4Ga2", "space_group": "P4/mmm", "property": "magnetic ground state among collinear orders", "method": {"name": "r²SCAN", "program": "dft", "known_error": "On metals of V to Ni other than oxides and halides in our tests, it told rightly whether a magnet has a net moment or is an antiferromagnet in 82 of 96, made strong magnets' net moments 14% too large on average, and gave moments to 13 of 22 that have no magnetic order. Its competing phases and elements may have used one too. Put on one zero, their energies agreed within 0.13 meV per atom in nine of ten, but about one magnetic run in fifty ended in another state."}, "notes": ["The moments are spins alone, and a site's is that within a sphere whose radius is about 0.4 of its atom's shortest bond.", "Plain r²SCAN's moments in the antiferromagnetic metals that we tested were about right where the measured ones are large, but 1 to 2 μB too high where those are about 2 μB or less. Plain r²SCAN also gives moments, small or large, to many metals that have no magnetic order."], "caution": "Some of these results are doubtful; see the notes after them.", "values": {"magnetic_order": "antiferromagnetic", "kind_of_order_is_decided_in_this_method": true, "net_moment_μB_per_formula_unit": 0.0, "site_moments_μB": {"Fe": [3.39, -3.39], "Rh": [0.29, -0.29]}, "list_of_orders": [{"order": "the ground state's order (spins opposed in none of the Fe–Fe pairs at 4.28 Å and all at 6.13 Å)", "energy_meV_per_magnetic_atom": -19.4}, {"order": "parallel spins", "energy_meV_per_magnetic_atom": 0}, {"order": "spins opposed in all of the Fe–Fe pairs at 4.28 Å and all at 6.13 Å", "energy_meV_per_magnetic_atom": 65}, {"order": "spins opposed in half of the Fe–Fe pairs at 4.28 Å and none at 6.13 Å", "energy_meV_per_magnetic_atom": 67}]}, "structure": {"cell": {"a": 4.291, "c": 6.113}, "sites": [["Sc", "1a", 0, 0, 0], ["Fe", "1d", 0.5, 0.5, 0.5], ["Rh", "4i", 0, 0.5, 0.2614], ["Ga", "1b", 0, 0, 0.5], ["Ga", "1c", 0.5, 0.5, 0]], "relaxed_in": "r²SCAN", "starting_structure": "a calculated one from the Open Quantum Materials Database"}, "ground_state": {"method": "r²SCAN", "program": "dft", "energy_above_hull_meV_per_atom": 0}, "notes_on_the_results": {"notes": ["By their coarse meshes of k-points, the list's energies can be several meV off.", "Spins are parallel out to 6.07 Å, and opposed in all of the Fe–Fe pairs at 6.11 Å and in all at 7.47 Å. The spins form alternating (001) layers, 6.1 Å apart.", "This is the lowest state found from eight collinear starts. The list's distances and energies, per Fe, are from rougher runs with fewer k-points, on the structure relaxed from parallel spins. With the two compared states relaxed and with the full k-points, this state lies 21 meV per Fe below parallel spins. The list leaves out further states, from +92 up."]}}